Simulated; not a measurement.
{"formula": "La2ZnSn", "space_group": "P4/mmm", "property": "plasma frequency and Fermi velocity", "method": {"name": "r²SCAN", "program": "The DFT code and BoltzTraP2 26.3.1", "known_error": "In our tests on 28 metals, its plasma frequencies missed the measured ones by 13% in the median and were mostly too high, most of all in the magnets Fe and FeSn, at 1.7 and 2.6 times the measured."}, "notes": ["BoltzTraP2 interpolated the bands from 2821 irreducible k-points. The sums over the Fermi surface are at 300 K, without spin–orbit coupling. The plasma frequency is Drude's, unscreened. All electrons are taken to have one mean free path λ, which isn't calculated. Correlations that make electrons heavier are left out."], "values": {"plasma_frequency_eV": 2.9, "rms_fermi_velocity_1e5_m_per_s": 3.92, "resistivity_times_mean_free_path_1e-16_ohm_m2": 25.0, "lowest_plasma_frequency_eV": 2.84, "highest_plasma_frequency_eV": 3.02, "resistivity_times_mean_free_path_along_best_axis_1e-16_ohm_m2": 24.7, "resistivity_times_mean_free_path_along_worst_axis_1e-16_ohm_m2": 25.2}, "structure": {"cell": {"a": 5.261, "c": 4.179}, "sites": [["La", "2e", 0, 0.5, 0.5], ["Zn", "1a", 0, 0, 0], ["Sn", "1c", 0.5, 0.5, 0]], "relaxed_in": "r²SCAN", "starting_structure": "a calculated one from the Alexandria database"}, "ground_state": {"method": "r²SCAN", "program": "dft", "energy_above_hull_meV_per_atom": 104, "magnetic_order": "none"}, "notes_on_the_results": {"notes": ["The plasma frequency is 2.84 eV in the ab plane and 3.02 along c, with a root mean square of 2.90. On their own k-mesh, these sums have 0.61 states per eV and atom at the Fermi level.", "The resistivity times λ is 25.2 × 10⁻¹⁶ Ω m² in the ab plane and 24.7 along c, with a harmonic mean of 25.0."]}, "run_times": {"this_property": ["r²SCAN single point with band energies, 7 runs (4 atoms, 384 k-points): from 10 s (bands at 80 k-points) to 26 s (bands at 320 k-points) on 4 vCPUs (Intel Xeon), summing to 2.1 min.", "r²SCAN single point with band energies, 2 runs (4 atoms, 384 k-points): 5 s (bands at 1,100 k-points) and 28 s (bands at 2,821 k-points) on 16 vCPUs.", "BoltzTraP2, band interpolation and Boltzmann transport, 5 runs (4 atoms, 4 bands): from 3 s (80 irreducible k-points) to 63 s (2,821 irreducible k-points) on 4 vCPUs (AMD EPYC), summing to 84 s.", "Together these used 23 vCPU-minutes."]}}